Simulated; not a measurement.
{"formula": "Nb2RuAu", "space_group": "P4/mmm", "property": "Bader charges", "method": {"name": "r²SCAN, with Bader's analysis of the density", "program": "our DFT code", "known_error": "In our tests on over 100 crystals, our DFT code's and VASP's mean charges of an element differed by 0.01 e in the median, and by about 0.3 e at most, in perchlorates, where our DFT code's match a calculation with all the electrons."}, "notes": ["A Bader charge is not an oxidation state: in a salt it's usually smaller, and in an alloy it also counts how the atoms share the space.", "Our own script averages the atoms' charges, and gives any maximum of the density on a bond between two like atoms of a non-metal or metalloid to those atoms.", "Electrons between the atoms, as in an electride, count as an atom's unless the density has a maximum there.", "The values leave out spin–orbit coupling."], "structure": {"cell": {"a": 4.023, "c": 4.028}, "sites": [["Nb", "2e", 0, 0.5, 0.5], ["Ru", "1a", 0, 0, 0], ["Au", "1c", 0.5, 0.5, 0]], "relaxed_in": "r²SCAN", "starting_structure": "a calculated one from the Alexandria database"}, "values": {"mean_charges_e": {"Nb": 1.0, "Ru": -0.7, "Au": -1.3}, "mean_basin_volumes_Å3": {"Nb": 13.9, "Ru": 17.6, "Au": 19.9}}, "ground_state": {"method": "r²SCAN", "program": "our DFT code", "energy_above_hull_meV_per_atom": 49, "magnetic_order": "none"}, "run_times": {"this_property": ["Our DFT code, r²SCAN single point with Bader charges (4 atoms, 3,168 k-points): 16 s on 4 vCPUs (AMD EPYC)."]}}